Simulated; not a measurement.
{"formula": "Hg3ZnSe4", "space_group": "I-42m", "property": "plasma frequency and Fermi velocity", "method": {"name": "r²SCAN+rVV10", "program": "The DFT code and BoltzTraP2 26.3.1", "known_error": "In our tests on 28 metals, its plasma frequencies missed the measured ones by 13% in the median and were mostly too high, most of all in the magnets Fe and FeSn, at 1.7 and 2.6 times the measured."}, "caution": "Some of these results are doubtful; see the notes after them.", "structure": {"cell": {"a": 6.017, "c": 12.002}, "sites": [["Hg", "2a", 0, 0, 0], ["Hg", "4d", 0, 0.5, 0.25], ["Zn", "2b", 0, 0, 0.5], ["Se", "8i", 0.2345, 0.2345, 0.3819]], "relaxed_in": "r²SCAN+rVV10", "starting_structure": "a calculated one from the Alexandria database"}, "values": {"plasma_frequency_eV": null, "rms_fermi_velocity_1e5_m_per_s": null, "resistivity_times_mean_free_path_1e-16_ohm_m2": null}, "ground_state": {"method": "r²SCAN+rVV10", "program": "dft", "energy_above_hull_meV_per_atom": 24, "magnetic_order": "none"}, "notes_on_the_results": {"notes": ["BoltzTraP2 interpolated the bands from 288 irreducible k-points. The sums over the Fermi surface are at 300 K, without spin–orbit coupling. The plasma frequency is Drude's, unscreened. All electrons are taken to have one mean free path λ, which isn't calculated. Correlations that make electrons heavier are left out. The figures below failed a check, so they are only a guide, and aren't given as values.", "The plasma frequency is 0.19 eV in the ab plane and 0.18 along c, with a root mean square of 0.18. The root-mean-square velocity is 4.65 × 10⁵ m/s.", "The resistivity times λ is 9400 × 10⁻¹⁶ Ω m² in the ab plane and 9400 along c, with a harmonic mean of 9400. A product of over 999 isn't given as a value, since it is only rough, and the k-mesh's noise can make it far too low.", "With under 0.02 states per eV and atom at the Fermi level the sums are unsure, since the k-meshes may miss or misjudge such small pockets of carriers. The valence and conduction bands overlap by next to nothing, if at all, so the number of carriers depends strongly on the temperature.", "A plasma frequency under 0.2 eV may be mostly the k-mesh's noise.", "The remaining notes are on the crystal's structure and ground state.", "The ground state's bands, in r²SCAN+rVV10, touch or overlap only slightly, and that functional can close a real gap."]}, "run_times": {"this_property": ["r²SCAN+rVV10 single point with band energies (8 atoms, 200 k-points, bands at 46 k-points): 18 s on 4 vCPUs (Intel Xeon).", "r²SCAN+rVV10 single point with band energies, 4 runs (8 atoms, 200 k-points): from 12 s (bands at 100 k-points) to 21 s (bands at 288 k-points) on 16 vCPUs (AMD EPYC), summing to 68 s.", "BoltzTraP2, band interpolation and Boltzmann transport, 3 runs (8 atoms, 4 bands): from 2 s (46 irreducible k-points) to 3 s (288 irreducible k-points) on 4 vCPUs (AMD EPYC), summing to 7 s.", "Together these used 20 vCPU-minutes."]}}